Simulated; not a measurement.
{"formula": "BaCaCuO3", "space_group": "C2/m", "property": "magnetic ground state among collinear orders", "method": {"name": "r²SCAN+U (U = 3 eV on Cu)", "program": "dft", "known_error": "It can choose the wrong order, or give one to a crystal that really has none, and on three antiferromagnets of divalent Cu in our tests, r²SCAN with a U made the strongest coupling 1.3 to 1.9 times the measured one. Its competing phases and elements may have used one too. Put on one zero, their energies agreed within 0.13 meV per atom in nine of ten, but about one magnetic run in fifty ended in another state."}, "notes": ["The moments are spins alone, and a site's is that within a sphere whose radius is about 0.4 of its atom's shortest bond.", "A label such as O2 counts that element's sites, in the structure's order.", "In our tests on ten oxides and oxychlorides of divalent Cu, the gap in r²SCAN with a U missed measured ones by 0.4 eV on average, and was from 1.0 too narrow to 0.4 too wide."], "caution": "Some of these results are doubtful; see the notes after them.", "values": {"magnetic_order": "antiferromagnetic", "kind_of_order_is_decided_in_this_method": true, "net_moment_μB_per_formula_unit": 0.0, "site_moments_μB": {"Cu": [0.53, -0.53], "O2": [0.07, -0.07], "O3": [0.08, -0.08]}, "list_of_orders": [{"order": "the ground state's order (spins opposed in all of the Cu–Cu pairs at 3.06 Å, all at 3.92 Å, all at 4.07 Å and half at 6.66 Å)", "energy_meV_per_magnetic_atom": -169}, {"order": "spins opposed in all of the Cu–Cu pairs at 3.06 Å, all at 3.92 Å, none at 4.07 Å and half at 6.66 Å", "energy_meV_per_magnetic_atom": -169}, {"order": "spins opposed in none of the Cu–Cu pairs at 3.06 Å, all at 3.92 Å, all at 4.07 Å and half at 6.66 Å", "energy_meV_per_magnetic_atom": -168}, {"order": "spins opposed in none of the Cu–Cu pairs at 3.06 Å, all at 3.92 Å, none at 4.07 Å and half at 6.66 Å", "energy_meV_per_magnetic_atom": -168}, {"order": "parallel spins (0.3 μB on Cu)", "energy_meV_per_magnetic_atom": 0}]}, "structure": {"cell": {"a": 13.048, "b": 3.909, "c": 7.135, "beta": 105.4}, "sites": [["Ba", "4i", 0.145, 0, 0.0773], ["Ca", "4i", 0.1488, 0, 0.5687], ["Cu", "4i", 0.4981, 0, 0.7131], ["O", "4i", 0.001, 0, 0.286], ["O", "4i", 0.3412, 0, 0.6483], ["O", "4i", 0.3474, 0, 0.2018]], "relaxed_in": "r²SCAN+U (U = 3 eV on Cu)", "starting_structure": "a calculated one from the Alexandria database"}, "ground_state": {"method": "r²SCAN+U", "program": "dft", "energy_above_hull_meV_per_atom": 41}, "notes_on_the_results": {"notes": ["By their coarse meshes of k-points, the list's energies can be several meV off.", "Spins are opposed in all of the Cu–Cu pairs at 3.05 Å and in all at 3.91 Å. The pairs that O bridges at over 140° are Cu–O–Cu at 3.91 Å (179°), all opposed.", "This is the lowest state found from 15 collinear starts. The list's distances and energies, per Cu, are from rougher runs with fewer k-points, on the structure relaxed from parallel spins. With the two compared states relaxed and with the full k-points, this state lies 162 meV per Cu below the state without moments. The list leaves out further states, from −14.5 up. In the list, the state at 0 is a metal.", "The electrons with a U may settle in several states, and this is the lowest that a search found in this cell."]}}